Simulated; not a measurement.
{"formula": "Sr2NbN3", "space_group": "C2/c", "property": "refractive index and optical absorption", "method": {"name": "r²SCAN by independent particles, moved to HSE06's gap, without excitons, local fields, phonons or spin–orbit coupling", "program": "dft", "known_error": "In our tests on 54 crystals with direct gaps over 1.2 eV, it missed the refractive index measured below the gap by 3% on average, while Abbe numbers were about a quarter too high, and absorption near the edge was often only half the measured."}, "notes": ["The onsets share the error of HSE06's gap. In our tests on 150 semiconductors to which it gave 1 to 4 eV, HSE06 missed the measured gap by 0.3 eV on average, and was up to about 1 eV too narrow in ionic ones.", "Coordinates of k are in the reciprocal axes of the conventional cell.", "The remaining notes are on the crystal's structure and ground state.", "The gap in r²SCAN is typically 20 to 30% too narrow, by our tests."], "caution": "The crystal's structure or ground state is in some doubt; see the notes after the results.", "values": {"refractive_index_at_long_wavelengths": 2.36, "electronic_permittivity": 5.59, "refractive_index_at_589_nm": 2.5, "refractive_index_at_589_nm_by_polarisation": {"nearly perpendicular to the bc plane": 2.45, "at 7° from c": 2.51, "along b": 2.52}, "birefringence_at_long_wavelengths": 0.076, "birefringence_at_589_nm": 0.063, "abbe_number": 13, "onset_of_direct_absorption_at_1_per_μm_eV": 3.42, "onset_above_band_gap_eV": 0.06, "onset_of_direct_absorption_at_10_per_μm_eV": 3.56, "direct_absorption_at_589_nm_per_μm": 0, "efficiency_of_an_ideal_solar_cell_0.5_μm_thick_by_direct_absorption_percent": 1.6}, "structure": {"cell": {"a": 6.022, "b": 11.235, "c": 12.569, "beta": 92.55}, "sites": [["Sr", "8f", 0.23, 0.1157, 0.4227], ["Sr", "8f", 0.2413, 0.2017, 0.8578], ["Nb", "8f", 0.2333, 0.4986, 0.3368], ["N", "4e", 0, 0.5875, 0.25], ["N", "4e", 0, 0.9977, 0.25], ["N", "8f", 0.1666, 0.338, 0.375], ["N", "8f", 0.2096, 0.0929, 0.0407]], "relaxed_in": "r²SCAN", "starting_structure": "a calculated one from the Materials Project"}, "ground_state": {"method": "r²SCAN", "program": "dft", "energy_above_hull_meV_per_atom": 0, "magnetic_order": "none"}, "notes_on_the_results": {"notes": ["Every transition is moved up by 0.64 eV, which makes the least direct gap 3.41 eV, as in HSE06. The band gap in HSE06 is 3.36 eV, and without phonons nothing is absorbed between the two.", "The transition across r²SCAN's least direct gap, at a point near k = (0, 0.86, 0), is weak: its Kane energy 2|p|²/m is 0.79 eV, as a mean over polarisations. The first transition at that point whose mean Kane energy is 1 eV or more lies 0.27 eV higher.", "Some polarisation reaches 1 per μm at 3.41 eV, and at 3.52 eV all of them do, a spread of 0.10 eV.", "Up to 10 eV, the mean ε₂, smoothed, has peaks of 7.3 at 5.4 eV and 6.1 at 7.1 eV.", "The remaining notes are on the crystal's structure and ground state.", "Learned potentials relaxed some other structures of this formula and put them higher, and DFT didn't calculate them, so one may still be lower."]}, "run_times": {"this_property": ["HSE06 single point with band energies (24 atoms, 24 k-points, bands at 6 k-points): 2.5 min on 16 vCPUs (AMD EPYC).", "r²SCAN single point with independent-particle optics, 2 runs (24 atoms, 48 k-points): 31 s (1 k-point for the optics, 102 empty bands) and 8.2 min (145 empty bands) on 4 vCPUs (AMD EPYC).", "Together these used 76 vCPU-minutes."]}}